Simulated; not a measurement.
{"material": "amorphous Ta₂O₅", "defect": "Br in place of O", "method": "These results are calculated by density functional theory, in the hybrid HSE06 unless a key names another functional. The film is modelled by 6 periodic cells, with no surface, which were chosen from 8 for a low energy and a wide gap. First the learned potential PET-MAD-S 1.6 quenched them from the melt at about 70 K/ps, with springs to keep hot anions from pairing. r²SCAN then aged each by keeping whichever of over 100 local disturbances lowered it, and r²SCAN+rVV10 relaxed it to zero stress. Plain r²SCAN then relaxed its atoms once more. Each site is a random O atom of a cell. The film only relaxes about the defect, and isn't melted or annealed with it, so an impurity that was there during growth may be bonded otherwise. Our plane-wave PAW DFT code relaxed each charge at fixed volume and spin, first in r²SCAN (500 eV) from distorted starts and from the neighbouring charges' structures, and then in HSE06 (450 eV) from the best of those, at Γ. Spin–orbit coupling and zero-point motion are left out. Charged cells have Kumagai and Oba's correction, and vertical levels that of Gake et al., both in our own code, with the film's dielectric constants from perturbation theory in r²SCAN, at Γ in one to three of its cells.", "known_error": "In our tests, mostly on vacancies, H and main-group guests in oxides and nitrides, a site's thermodynamic level in HSE06 moved by 0.05 eV in VASP at the same structures (root mean square), by 0.2 in a cell four times as large, and by 0.2 with 60% more starts, which moved a mean of six sites by 0.1. Most hardly moved, and a few by 1 eV or more. Those starts moved HSE06's vertical levels by 0.4 eV, and formation energies in both HSE06 and r²SCAN by 0.2, apart from two sites in Si₃N₄. Where we compared them, HSE06's gaps of such cells lay from about 1.5 eV under measured ones (SiO₂ and AlN) to about 1 over (Nb₂O₅), so whether a level near an edge is in a real film's gap isn't settled.", "check_against_measurements": "In HSE06, eleven vertical levels in amorphous oxides were 0.9 eV from measured absorption, photoemission and detrapping energies (root mean square), which misses our bar of 0.6, though an absorption also has the attraction that these leave out. The error in a change was 1.2 eV, against 2.1 for predicting none. HSE06's thermodynamic levels in two silicate glasses failed against redox potentials in melts: under 80% of pairs were in order, and changes were worse than predicting none. A melt compensates each charge and these cells don't, and the errors follow the defect's charge, by about 1 eV for each unit.", "definitions": "A level is the Fermi level at which two relaxed charges are equal in energy, whatever barrier lies between them. A vertical level keeps the atoms of its first charge, and has no attraction between electron and hole. Each method's edges are its own highest filled and lowest empty levels of the same cell with nothing added. They can be tail states, and they and the film's own traps can lie on the miscoordinated atoms that a fast quench leaves. U is the level at which a charge gains an electron less that at which it loses one. It is given only at sites where every carrier is on or beside the defect, so its mean needn't be the difference of the mean levels. A carrier counts as spread if under about half of it lies in a sphere of 15 atoms' volume. So small a cell can't hold a shallow, hydrogen-like state. A state with no unpaired electron is spin-restricted. Each method has its own state of each charge, which is the lowest that it found, except that one with a spread carrier has to be 0.7 eV lower to count, and one with a carrier trapped elsewhere 0.5 eV. Charges that weren't tried can be lower, as the film itself can trap further carriers. A bond is any contact within 0.45 Å of the covalent radii's sum that no third atom bridges at over 80°. Formation energies have the Fermi level at the method's own valence edge, and exchange atoms with solid Br₂ and O₂ molecules. They leave out what the glass itself gained, where undoing the defect shows a gain. An atom's spin or share is that in its Voronoi cell.", "charges_tried": ["+1", "0", "−1"], "site": "2 of 6", "place_angstrom": [7.24, 2.14, 0.61], "bonds_of_the_O_that_was_there_in_r2scan": "Ta at 1.91, Ta at 1.99 Å", "the_host_cells_atoms_by_number_of_bonds_in_r2scan": {"O": {"2": 39, "3": 36}, "Ta": {"5": 3, "6": 19, "7": 7, "8": 1}}, "structure_before_relaxing_made_from_the_r2scan_host": {"lattice_angstrom": [[10.972, 0.326, 0.178], [0.326, 10.692, 0.306], [0.178, 0.302, 11.403]], "positions_angstrom": {"O1": [9.12, 1.11, 5.41], "O2": [6.64, 9.66, 9.04], "O3": [6.94, 6.23, 7.43], "O4": [2.41, 11.3, 6.2], "O5": [-0.69, 6.85, 5.86], "O6": [0.71, 10.57, 8.87], "O7": [4.7, 2.61, 10.35], "O8": [5.0, 7.22, 8.99], "O9": [5.05, 10.96, 4.93], "O10": [4.13, 5.21, 5.41], "O11": [1.78, 2.2, 9.85], "O12": [6.12, 8.64, 3.87], "O13": [2.3, 6.56, 7.61], "O14": [3.1, 6.68, 10.69], "O15": [1.21, -0.17, 0.06], "O16": [9.2, 5.9, 4.28], "O17": [11.85, 8.94, 10.78], "O18": [10.72, 2.73, 11.84], "O19": [6.11, 3.66, 3.48], "O20": [3.36, 7.73, 4.37], "O21": [10.75, 1.38, 3.61], "O22": [0.74, 7.41, 3.54], "O23": [1.09, 4.45, 0.43], "O24": [10.9, 8.22, 8.24], "O25": [6.83, 5.93, 4.72], "O26": [7.34, 10.65, 6.46], "O27": [9.76, 2.86, 9.66], "O28": [2.49, 4.42, 9.53], "O29": [5.36, 8.13, 11.57], "O30": [5.08, 6.54, 2.51], "O31": [4.83, 9.87, 7.11], "O32": [9.37, 0.71, 1.64], "O33": [8.5, 4.32, 6.14], "O34": [7.92, 8.31, 6.05], "O35": [9.06, 9.84, 4.25], "O36": [0.17, 4.16, 8.31], "O37": [1.68, 2.04, 1.8], "O38": [10.62, 2.53, 6.91], "O39": [9.73, 5.13, 11.0], "O40": [7.64, 4.14, 8.94], "O41": [5.32, 7.67, 6.09], "O42": [-1.21, 10.54, 10.7], "O43": [2.3, 7.06, 1.43], "O44": [9.37, 5.84, 7.84], "O45": [1.03, 5.11, 5.94], "O46": [9.27, 8.24, 10.52], "O47": [0.05, 4.51, 2.79], "O48": [8.17, 2.11, 7.61], "O49": [3.13, 0.96, 8.37], "O50": [4.05, 9.06, 2.14], "O51": [7.53, 6.54, 10.31], "O52": [1.52, 9.93, 2.88], "O53": [2.13, 5.14, 3.78], "O54": [3.35, 3.11, 3.4], "O55": [2.87, 3.1, 7.06], "O56": [10.34, 6.9, 1.13], "O57": [4.72, 1.64, 1.7], "O58": [1.23, 2.74, 4.7], "O59": [5.44, 5.37, 10.97], "O60": [3.26, 9.29, 9.56], "O61": [6.61, 10.23, 1.36], "O62": [3.38, 4.55, 1.39], "O63": [5.05, 10.72, 10.9], "O64": [4.38, 2.5, 5.35], "O65": [4.72, 4.62, 8.47], "O66": [7.19, 1.25, 9.94], "O67": [7.52, 7.62, 1.45], "O68": [7.94, 5.13, 1.75], "O69": [11.21, 10.17, 6.13], "O70": [0.66, 6.06, 9.71], "O71": [6.82, 1.14, 3.43], "O72": [8.72, 3.01, 3.49], "O73": [9.09, 10.19, 8.16], "O74": [5.35, 1.66, 7.69], "Ta75": [2.46, 8.34, 2.86], "Ta76": [4.45, 6.31, 12.17], "Ta77": [7.82, 4.61, 3.48], "Ta78": [5.12, 9.08, 9.89], "Ta79": [0.24, 5.82, 4.24], "Ta80": [0.33, 6.09, 7.58], "Ta81": [2.77, 3.79, 5.21], "Ta82": [5.98, 8.61, 1.94], "Ta83": [0.95, 6.64, -0.04], "Ta84": [8.39, 6.34, 6.15], "Ta85": [1.78, 3.88, 2.24], "Ta86": [0.42, 0.71, 1.55], "Ta87": [5.6, 1.16, 0.05], "Ta88": [11.29, 4.23, 10.46], "Ta89": [8.83, 1.56, -0.27], "Ta90": [9.37, 9.85, 6.15], "Ta91": [8.78, 6.74, 11.74], "Ta92": [8.68, 1.03, 3.46], "Ta93": [0.26, 1.14, 5.36], "Ta94": [10.26, 9.46, 9.58], "Ta95": [5.11, 2.06, 3.51], "Ta96": [3.45, 2.87, 8.94], "Ta97": [7.32, 11.47, 8.37], "Ta98": [3.45, 6.04, 8.92], "Ta99": [6.5, 5.53, 9.11], "Ta100": [6.09, 9.38, 5.7], "Ta101": [3.84, 0.93, 6.44], "Ta102": [4.97, 6.63, 4.59], "Ta103": [2.15, 10.82, 9.91], "Ta104": [9.28, 3.69, 7.79], "Br105": [7.24, 2.14, 0.61]}}, "gap_in_hse06_ev": 4.84, "gap_in_r2scan_ev": 3.73, "levels": [{"charges": "+1/0", "above_valence_edge_in_hse06_ev": 4.3, "below_conduction_edge_in_hse06_ev": 0.54, "above_valence_edge_in_r2scan_ev": 3.49, "notes_on_hse06": ["Here the spin changes on the atoms beside the Br, and hardly on the Br itself."]}, {"charges": "0/−1", "above_valence_edge_in_hse06_ev": 4.26, "below_conduction_edge_in_hse06_ev": 0.59, "above_valence_edge_in_r2scan_ev": 3.49, "notes_on_hse06": ["Here the spin changes on the atoms beside the Br, and hardly on the Br itself."]}, {"charges": "+1/−1", "above_valence_edge_in_hse06_ev": 4.28, "below_conduction_edge_in_hse06_ev": 0.56, "above_valence_edge_in_r2scan_ev": 3.49}], "vertical_levels": [{"from_charge": "0", "to_charge": "+1", "above_valence_edge_in_hse06_ev": 3.35, "below_conduction_edge_in_hse06_ev": 1.5}, {"from_charge": "−1", "to_charge": "0", "above_valence_edge_in_hse06_ev": 3.35, "below_conduction_edge_in_hse06_ev": 1.49}], "u_by_charge_in_hse06_ev": {"0": -0.05}, "states_in_hse06": [{"charge": "+1", "unpaired_electrons": 0, "lowest_of_the_charges_tried_at_fermi_levels": "below 4.28 eV", "formation_energy_in_r2scan_ev": 0.69, "correction_included_in_hse06_ev": 0.2, "bonds_of_the_added_Br": "Ta at 2.52, Ta at 2.71 Å", "unpaired_electrons_tried_in_either_method": [0], "starts": {"HSE06": 1, "r²SCAN": 7}, "largest_force_ev_per_angstrom": 0.05, "relaxed_positions_of_atoms_that_moved_over_0.15_angstrom": {"O2": [6.56, 9.73, 9.17], "O63": [4.75, 10.69, 10.95], "O66": [7.13, 1.26, 10.1], "O68": [8.03, 5.27, 1.91], "Ta87": [5.35, 1.0, 0.0], "Br105": [7.09, 2.96, 0.67]}}, {"charge": "0", "unpaired_electrons": 1, "carriers": "on or beside the defect", "formation_energy_in_r2scan_ev": 4.18, "bonds_of_the_added_Br": "Ta at 2.56, Ta at 2.64 Å", "atoms_with_most_spin": [{"atom": "Ta87", "spin": 0.31, "from_the_added_atom_angstrom": 2.6, "bonds": "O at 1.93, O at 1.94, O at 1.97, O at 1.98, O at 2.06, Br at 2.64 Å"}, {"atom": "Ta89", "spin": 0.26, "from_the_added_atom_angstrom": 2.6, "bonds": "O at 1.80, O at 1.94, O at 2.05, O at 2.12, O at 2.18, Br at 2.56 Å"}], "unpaired_electrons_tried_in_either_method": [1], "starts": {"HSE06": 1, "r²SCAN": 10}, "largest_force_ev_per_angstrom": 0.024, "relaxed_positions_of_atoms_that_moved_over_0.15_angstrom": {"O59": [5.29, 5.44, 10.89], "O68": [8.06, 5.28, 1.96], "Br105": [7.07, 3.14, 0.55]}}, {"charge": "−1", "unpaired_electrons": 0, "carriers": "on or beside the defect", "lowest_of_the_charges_tried_at_fermi_levels": "above 4.28 eV", "formation_energy_in_r2scan_ev": 7.67, "correction_included_in_hse06_ev": -0.08, "bonds_of_the_added_Br": "Ta at 2.58, Ta at 2.59 Å", "other_minima": [{"uncorrected_energy_over_this_in_hse06_ev": 0.22, "unpaired_electrons": 2, "carriers": "some away from the defect"}], "unpaired_electrons_tried_in_either_method": [0, 2], "starts": {"HSE06": 2, "r²SCAN": 15}, "largest_force_ev_per_angstrom": 0.012, "relaxed_positions_of_atoms_that_moved_over_0.15_angstrom": {"O3": [7.0, 6.37, 7.51], "O40": [7.57, 4.15, 8.8], "O51": [7.48, 6.44, 10.43], "O59": [5.22, 5.45, 10.85], "O68": [8.07, 5.3, 2.0], "Ta77": [7.88, 4.61, 3.67], "Ta87": [5.75, 1.09, 0.09], "Ta89": [8.71, 1.42, -0.3], "Br105": [7.06, 3.27, 0.46]}}]}